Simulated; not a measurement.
{"formula": "Ca7NbSi4O17F", "space_group": "Pc", "property": "point defect", "of": {"defect": "Ca vacancy", "site": ["Ca", "2a", 0, 0.1197, 0]}, "method": {"name": "DD-RSH-CAM supercell at one k-point, with the atoms held where r²SCAN left them after a search in PBEsol, and corrected for its size", "program": "VASP 6.6.1, with our DFT code for the band gap and the permittivities, and pydefect 0.10.1 for the correction"}, "notes": ["At a charge of 0 or above, the vacancy's holes can bond the anions around it in many ways. So further starting structures brought those anions together, or moved one towards the empty site. The most promising new structures, if any, were also relaxed in r²SCAN, and count where it finds them clearly lower. A still lower one isn't ruled out.", "Only the nearest neighbours are listed, so longer bonds may be left out.", "The remaining notes are on the crystal's structure and ground state.", "In a wide-gap oxide of Ti, V, Nb, Ta, Mo or W, the gap in r²SCAN is typically 0 to 15% below the measured edge of absorption, by our tests."], "caution": "Some of these results are doubtful; see the notes after them.", "values": {"host_band_gap_eV": 7.87, "stable_charges": null, "transition_levels": [{"charges": "+1/0", "above_valence_band_eV": null, "below_conduction_band_eV": null}, {"charges": "0/-1", "above_valence_band_eV": null, "below_conduction_band_eV": null}, {"charges": "-1/-2", "above_valence_band_eV": 3.05, "below_conduction_band_eV": 4.82}]}, "structure": {"cell": {"a": 7.382, "b": 10.436, "c": 10.824, "beta": 109.7}, "sites": [["Ca", "2a", 0, 0.1197, 0], ["Ca", "2a", 0.1358, 0.3345, 0.7345], ["Ca", "2a", 0.2054, 0.1479, 0.3773], ["Ca", "2a", 0.3299, 0.3643, 0.152], ["Ca", "2a", 0.5132, 0.1294, 0.9783], ["Ca", "2a", 0.647, 0.3466, 0.7478], ["Ca", "2a", 0.7135, 0.1677, 0.3908], ["Nb", "2a", 0.8258, 0.3603, 0.1271], ["Si", "2a", 0.0321, 0.4321, 0.4495], ["Si", "2a", 0.3347, 0.0535, 0.6924], ["Si", "2a", 0.4492, 0.4458, 0.4323], ["Si", "2a", 0.8959, 0.0581, 0.7018], ["O", "2a", 0.0158, 0.2805, 0.4687], ["O", "2a", 0.0565, 0.2629, 0.1862], ["O", "2a", 0.1131, 0.0306, 0.6942], ["O", "2a", 0.2602, 0.4733, 0.4776], ["O", "2a", 0.3155, 0.002, 0.5481], ["O", "2a", 0.3912, 0.2021, 0.727], ["O", "2a", 0.4181, 0.4694, 0.8011], ["O", "2a", 0.4561, 0.0348, 0.3138], ["O", "2a", 0.4541, 0.2974, 0.3941], ["O", "2a", 0.6244, 0.4877, 0.5627], ["O", "2a", 0.6418, 0.271, 0.1788], ["O", "2a", 0.7518, 0.2797, 0.9635], ["O", "2a", 0.7622, 0.0058, 0.5608], ["O", "2a", 0.8745, 0.2091, 0.7253], ["O", "2a", 0.9067, 0.4871, 0.3052], ["O", "2a", 0.9031, 0.0236, 0.3302], ["O", "2a", 1.0053, 0.4953, 0.0756], ["F", "2a", 0.233, 0.2528, 0.9564]], "relaxed_in": "r²SCAN", "starting_structure": "a measured one from the Crystallography Open Database"}, "ground_state": {"method": "r²SCAN", "program": "our DFT code", "energy_above_hull_meV_per_atom": 0, "magnetic_order": "none"}, "notes_on_the_results": {"notes": ["Charges from +4 to −2 were calculated, in a supercell of 120 atoms whose images lie 10.9 Å apart. There, at one mean-value k-point, away from Γ, VASP relaxed 53 defect structures with PBEsol, and then, with r²SCAN, the best at each charge that the defect held. A relaxation stops, often at its first step in the second functional, once it is predicted to gain under 4 meV more in the first or 8 meV in the second, and that gain is counted. One that runs out of steps may have up to 50 meV left. The size correction (after Kumagai and Oba) uses a static permittivity of 9.5 to 13.3 by axis. Of three sites it is on the one that is lowest at a charge of −2, by 0.54 and 0.99 eV in PBEsol. Its other charges were started only there, and on another site its levels may differ. Of the seven sites that Ca has, only three were calculated.", "VASP then ran DD-RSH-CAM on five of the defect's structures and on the perfect cell, with the atoms held. Those are the states that were stable in r²SCAN or might become so, and the hybrid hasn't tested any other charge. The valence-band top is the perfect cell's highest level, moved by r²SCAN's step from its k-point to the true top, and the gap of 7.9 eV is DD-RSH-CAM's by our DFT code. DD-RSH-CAM's share of exact exchange falls from 100% at short range to 34% at long range, which is the inverse of the crystal's electronic permittivity, and is half way between at 0.3 Å. Where a band edge is made of d levels whose shell isn't full, DD-RSH-CAM's gap can be far too wide: by 1 to 3 eV in the monoxides from MnO to NiO (Liu et al., 2020, J. Phys.: Condens. Matter 32, 015502). In our tests it is 0.7 eV too wide in TiO₂, whose shell is empty, and in LiCoO₂, whose cobalt has no moment, it is 6.5 eV where HSE06 gives 4.2.", "The study in r²SCAN has these doubts. The closed shell at a charge of 0 came out unstable beside a stable open one, from whose structure it wasn't started. So a lower form or spin of it may have been missed, and its energy and levels aren't settled. By this method a hole also traps itself in the perfect crystal, by 1.06 eV, so no more than the rest of its depth binds it to the defect. The hybrid ran only on its structures, so a level beside a charge of 0 isn't settled here either.", "As the Fermi level rises through the gap, the defect's charge seems to go from +1 to 0, then −1, then −2. (+1/0) isn't settled, and came out 2.30 eV above the valence-band top and 5.56 eV below the conduction-band bottom. (0/−1) isn't settled, and came out 2.76 eV above the valence-band top and 5.10 eV below the conduction-band bottom. (−1/−2) lies 3.05 eV above the valence-band top and 4.82 eV below the conduction-band bottom.", "Counting from the valence-band top, the study from r²SCAN's energies, in HSE06's gap of 5.6 eV, has (+1/−1) unsettled at 0.86 eV; (−1/−2) at 2.17 eV. That puts (−1/−2) 3.42 eV below HSE06's conduction-band bottom. That study's energy at a charge of −1 isn't plain r²SCAN's, whose self-interaction tends to spread a carrier. The trapped hole's energy is taken from its orbital, as calculated in the same structure without that carrier. Not all of that study's levels are settled.", "At a charge of −2, its 6 nearest O (at first 2.29 to 2.55 Å away) move by up to 0.5 Å outwards, and its nearest F (at first 2.38 Å away) moves about 0.25 Å outwards. At a charge of −1, with one unpaired electron and 85% of the atoms' spin on one O, its 6 nearest O (at first 2.29 to 2.55 Å away) move by up to 0.4 Å outwards, and its nearest F (at first 2.38 Å away) moves about 0.25 Å outwards. At a charge of 0, one O atom nearby moves 1.2 Å, and then has 1 O at 1.47 Å, while one other O atom moves 1.2 Å towards the site. At a charge of +1, with one unpaired electron and 92% of the atoms' spin on two O, one O atom nearby moves 1.4 Å, and then has 1 O at 1.37 Å, while one other O atom moves 1.2 Å towards the site.", "At a charge of +1, DD-RSH-CAM leaves a force of 3.3 eV/Å, net of any in the perfect cell, on an atom, so that state might gain up to some tenths of an eV by relaxing. With self-interaction taken out, the study in r²SCAN traps a hole 2.17 eV from the valence-band top, at a charge of −1. Methods can differ by half an eV or more on such a carrier, even on one structure."], "on_the_method": {"known_error": "This sort of defect wasn't checked systematically, but donors' levels deeper than 0.1 eV were 0.4 eV from measured ones on average, and anion vacancies' 0.2 eV."}}, "run_times": {"this_property": ["Our DFT code, r²SCAN DFPT permittivity and Born charges with their ground state (60 atoms, 20 k-points, further k-points of its own for the field's response): 49 s on 16 vCPUs (AMD EPYC).", "Our DFT code, RPA@r²SCAN dielectric matrix at one q-point with its ground state (60 atoms, 2 k-points, 3,275 empty bands, 100 eV screening cutoff): 6.8 min on 16 vCPUs (AMD EPYC).", "Our DFT code, DD-RSH-CAM single point (60 atoms, 6 k-points): 8.6 min on 16 vCPUs (AMD EPYC).", "Our DFT code, DD-RSH-CAM's screened stand-in single point with band energies (60 atoms, 6 k-points, bands at 3 k-points): 11 min on 16 vCPUs (AMD EPYC).", "Our DFT code, r²SCAN single point (60 atoms, 20 k-points): 20 s on 16 vCPUs (AMD EPYC).", "Our DFT code, HSE06 single point with band energies (60 atoms, 6 k-points, bands at 3 k-points): 11 min on 16 vCPUs (AMD EPYC).", "Our DFT code, r²SCAN single point with band energies (60 atoms, 36 k-points, bands at 4 k-points): 36 s on 16 vCPUs (AMD EPYC).", "Our DFT code, r²SCAN DFPT Γ-point phonons, permittivity and Born charges with their ground state (60 atoms, 20 k-points, further k-points of its own for the field's response): 9.6 min on 16 vCPUs (AMD EPYC).", "pydefect, finite-size charge corrections, 56 runs: 2 to 5 s each on 4 vCPUs, summing to 2.3 min.", "Its runs, timed or not, include those on the perfect crystal, and the semilocal search for the defect's structures."]}}